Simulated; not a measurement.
{"formula": "CaTiO3", "space_group": "R-3c", "property": "orbital make-up of the electronic states", "method": {"name": "r²SCAN, with Löwdin's projections of the states", "program": "our DFT code", "known_error": "In our tests on 61 crystals, our DFT code and VASP agreed within 0.05 eV on a centre and 1 point on a share nine times in ten, but another choice of orbitals often changes a share by 10 to 60% of itself, and typically moves a centre by 0.1 eV, or by 0.3 for an early metal's d and 0.7 for a metal's p."}, "notes": ["Our DFT code projects the states on free atoms' orbitals, made orthogonal by Löwdin's method, and our own script averages over energy, so counts and shares are approximate.", "A shell's centre is the mean energy of the middle 80% of its filled states, over all its element's atoms, and its marks are the means around their 10% and 90% points. Its count includes its share of the bonds, so a formally empty shell has one too.", "What a shell has below the lowest energy that is counted, as in the 2s bands of N, O and F, is left out, so its count can be short.", "Energies are from the valence-band top, and states are counted down to −12 eV. A shell may have gaps between its marks, so its centre is a mean and needn't be a level. Weight in a distant band can pull a mark far out, and the centre too.", "The shares of the highest filled and the lowest empty state are means over any states that are degenerate with them. Those within 0.3 eV can differ, since a flatter band nearby can outweigh that state.", "The rest of the states lies in shells that aren't named, such as most elements' outer s, or in no orbital, as between the atoms. Most metals' empty p shells aren't projected on, so their neighbours' counts and shares take in part of that weight.", "The empty d shell of Ca is projected on for the shares, and not for the counts.", "The d shell of Ca is wide enough to take in part of the neighbours' states, so its weight in the filled states can be too high.", "The remaining notes are on the crystal's structure and ground state.", "The gap in r²SCAN is typically 20 to 30% too narrow, by our tests."], "structure": {"cell": {"a": 5.427, "c": 13.179}, "sites": [["Ca", "6a", 0, 0, 0.25], ["Ti", "6b", 0, 0, 0], ["O", "18e", 0.431, 0, 0.25]], "relaxed_in": "r²SCAN", "starting_structure": "a calculated one from the Open Quantum Materials Database"}, "values": {"filled_shells": {"Ti 3d": {"electrons_per_atom": 2.0, "centre_eV": -3.18, "lower_mark_eV": -4.1, "upper_mark_eV": -1.4}, "O 2p": {"electrons_per_atom": 5.1, "centre_eV": -2.09, "lower_mark_eV": -3.9, "upper_mark_eV": -0.4}}, "shares_within_0.3_eV_of_the_valence_band_top_percent": {"O 2p": 95, "Ca 3d": 3, "Ti 3d": 1, "the rest": 1}, "shares_within_0.3_eV_of_the_conduction_band_bottom_percent": {"Ti 3d": 94, "O 2p": 4, "Ca 3d": 2, "the rest": 1}, "shares_of_the_highest_filled_state_percent": {"O 2p": 99, "the rest": 1}, "shares_of_the_lowest_empty_state_percent": {"Ti 3d": 96, "Ca 3d": 3, "O 2p": 1}}, "ground_state": {"method": "r²SCAN", "program": "our DFT code", "energy_above_hull_meV_per_atom": 14, "magnetic_order": "none"}, "notes_on_the_results": {"notes": ["The remaining notes are on the crystal's structure and ground state.", "The crystal lies 14 meV per atom above another structure of this formula, a measured one (COD 1567488) in space group Pnma."]}, "run_times": {"this_property": ["Our DFT code, r²SCAN single point with density of states, 2 runs (10 atoms, 6×6×6 k-mesh, 13×13×13 k-mesh for the density of states): 10 s each on 16 vCPUs (AMD EPYC).", "Of these, the runs added for the analysis of the shells (methods run: r²SCAN) used 2.7 vCPU-minutes.", "Of these, the runs added for the analysis of the band edges (methods run: r²SCAN) used 2.7 vCPU-minutes.", "A calculation may also rest on runs that weren't added for it."]}}